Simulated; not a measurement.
{"formula": "NiMn2O8", "space_group": "P-3", "property": "lattice thermal conductivity", "of": {"temperature_K": 600}, "method": {"name": "the phonons' Boltzmann equation with three-phonon, four-phonon and isotope scattering but none by spins, and wave-like tunnelling between branches, on forces from r²SCAN+U+rVV10", "program": "The DFT code, phono3py 4.13 and FourPhonon 1.3, with our own scripts for the force constants", "known_error": "Our test against measurement left out runs that failed such a check."}, "notes": ["The crystal is taken as perfectly ordered, and any mixing of its elements on one kind of site, as in a solid solution, would usually lower the conductivity, and greatly if their masses differ widely.", "The forces are those of the ferromagnetic state that was calculated, at 0 K. Heat that the spins carry is left out, and so is their scattering of phonons. That scattering would lower the lattice's part, above all where the spins are disordered. In our test at 300 K, MnF₂, MnO and MnTe, and NiO and Fe₂O₃ with a U, came out at 0.7 to 1.4 times their measured conductivities, but Cr₂O₃ at 3.4 times.", "An element's sites are numbered in the order in which the structure lists them.", "Wavevectors q are in the reciprocal axes of the conventional cell.", "The remaining notes are on the crystal's structure and ground state.", "In our tests on oxides of divalent Mn or Ni, the gap in r²SCAN with a U was mostly too narrow, by up to 1.8 eV.", "r²SCAN+U+rVV10 can choose the wrong magnetic order, or give one to a crystal that really has none."], "caution": "Some of these results are doubtful; see the notes after them.", "values": {"conductivity_W_per_m_K": null}, "structure": {"cell": {"a": 4.933, "c": 6.793}, "sites": [["Ni", "1a", 0, 0, 0], ["Mn", "2d", "1/3", "2/3", 0.2518], ["O", "2d", "1/3", "2/3", 0.482], ["O", "6g", 0.0417, 0.3446, 0.1724]], "relaxed_in": "r²SCAN+U+rVV10 (U = 2.4 eV on Ni and 1.7 eV on Mn)", "starting_structure": "a guess, made by putting other elements into another crystal's structure, and relaxing or resizing it with learned potentials"}, "ground_state": {"method": "r²SCAN+U+rVV10", "program": "dft", "energy_above_hull_meV_per_atom": 381, "magnetic_order": "ferromagnetic", "kind_of_order_is_decided_in_this_method": false}, "notes_on_the_results": {"notes": ["The conductivity isn't settled, since much of the heat would pass by tunnelling between modes, which this method overestimates in a crystal of weakly bound layers, chains or molecules.", "The solution itself came to 1.61 W/(m K), as a mean over directions. That and the figures below may be far off, and count as no values. The force constants were fitted to the forces in 128 randomly displaced supercells, with Born charges found by perturbation theory with PBEsol+U, on the crystal as relaxed in that, with a U of 3.9 eV on Mn and 6.2 eV on Ni.", "By direction, the solution came to 1.98 W/(m K) in the plane of a and b, and 0.87 along c. The lowest isn't settled, since much of it is tunnelling between modes, which this method overestimates across weakly bound layers or chains.", "The heat capacity is 2.82 MJ/(m³ K). In displacements as large as classical thermal motion's, the cubic forces are 21% of the harmonic ones. The strongest bonds set that figure, which says little of a loosely held atom. Over all the modes, most of which carry little heat, the phonons' widths are on average 7.1% of their frequencies, and would be 3.7% without four-phonon scattering. Four-phonon collisions make 26% of the scattering of those that carry the heat.", "Half of the heat is carried by phonons below 52 cm⁻¹, and nine tenths below 169, in a spectrum that reaches 1060 and whose widest gap runs from 457 to 898. Half is carried by free paths of over 9.4 nm, in modes that hold 0.81% of the heat capacity. Half is carried by phonons that are faster than 2.7 km/s, and half by those that live longer than 3.1 ps. These medians follow whichever modes still carry the heat, so more scattering can raise them.", "By frequency, in steps of 50 cm⁻¹ from zero, the shares of the heat are 49, 35, 5, 4, 3 and 2%, with 3% above 300. By branch, counted from the lowest at each wavevector, the first 6 carry 19, 38, 26, 1, 1 and 0%, and the other 27 together 13%.", "These are the 8 modes with the largest shares of the heat on this mesh of 847 wavevectors, each with its number of equivalent wavevectors, its frequency, speed and lifetime, and their joint share: branch 2 at q = (1/11, 0, 0), ×6, 22 cm⁻¹, 3.3 km/s, 24 ps, 7.5%; branch 3 at q = (1/11, 0, 0), ×6, 31 cm⁻¹, 4.5 km/s, 11 ps, 6.9%; branch 1 at q = (1/11, 0, 1/7), ×6, 21 cm⁻¹, 2.5 km/s, 15 ps, 2.6%; branch 1 at q = (1/11, 0, 0), ×6, 18 cm⁻¹, 2.7 km/s, 12 ps, 2.5%; branch 3 at q = (0, 0, 1/7), ×2, 23 cm⁻¹, 3.1 km/s, 18 ps, 2.0%; branch 1 at q = (0, 1/11, 1/7), ×6, 20 cm⁻¹, 2.0 km/s, 18 ps, 1.9%; branch 3 at q = (1/11, 0, 1/7), ×6, 36 cm⁻¹, 3.5 km/s, 6.0 ps, 1.9%; branch 3 at q = (1/11, 1/11, 0), ×6, 53 cm⁻¹, 4.1 km/s, 5.0 ps, 1.9%. The modes nearest Γ also stand for the longer waves that the mesh misses, so their shares, and those of the lowest frequencies, depend on the mesh. The four-phonon rates are sampled at random, so the lifetime and share of a mode that is scattered mostly that way can be far off.", "It would be 66% higher without four-phonon scattering, the same with one isotope of each element, and 1% lower by relaxation times, which treat every collision as resisting the flow. The rise without four-phonon scattering is more than those collisions' share suggests, partly since it rests on modes with little other scattering, which are sampled coarsely. Tunnelling between modes gives 25% of it, or 0.39 W/(m K), which is left out of the shares of the heat above. Our own correction for the longest sound waves, which phono3py's mesh samples poorly, gives 10% of the conductivity. In grains of 100 nm, whose walls scatter every phonon, it is 1.42 W/(m K), or 88% as much. That includes 0.40 W/(m K) of tunnelling, which was calculated again with the walls' scattering added to the modes' widths. Of the heat in those grains, tunnelling aside, half is carried below 58 cm⁻¹ and nine tenths below 194, and the lowest three branches carry 81%. Tunnelling isn't calculated again for the mean values without four-phonon scattering and with one isotope of each element, but is held at 0.39 W/(m K).", "By the fitted force constants, the lowest optical mode at Γ is 93 cm⁻¹, with 74% of its kinetic energy on O (61% on O2 and 13% on O1) and 26% on Mn; and the lowest mode of the waves that double the cell, at A, is 44 cm⁻¹, moving the atoms mostly perpendicular to c, with 43% of its kinetic energy on O (39% on O2), 36% on Mn and 21% on Ni. A mode can be low because its atoms are heavy, so these shares needn't show which atom is held most loosely.", "At 600 K its phonons are strongly damped. Heat then also shifts their frequencies, which is left out, and can change the value by a third or more.", "A separate calculation of its harmonic spectrum, by frozen waves, found no imaginary mode at its own wavevectors.", "The remaining notes are on the crystal's structure and ground state.", "The magnetic order is undecided, since the lowest states are too close to rank with confidence.", "The gap depends on the order: in r²SCAN+U+rVV10 and on the same k-points, another state, with opposed spins and no net moment, has a gap that is 0.10 eV wider."]}, "run_times": {"this_property": ["Drawing of randomly displaced supercells: 2 s on 4 vCPUs (AMD EPYC).", "r²SCAN+U+rVV10 single point, 132 runs (spin-polarised): from 6 s (33 atoms, 2×2×2 k-mesh) to 81 s (55 atoms, 18 k-points) on 16 vCPUs, summing to 49 min.", "PBEsol+U single point (11 atoms, 81 k-points, spin-polarised): 8 s on 4 vCPUs (AMD EPYC).", "PBEsol+U relaxation (11 atoms, 81 k-points, spin-polarised, 10 steps): 27 s on 4 vCPUs (AMD EPYC).", "PBEsol+U relaxation (11 atoms, 288 k-points, spin-polarised, 2 steps): 10 s on 16 vCPUs (Intel Xeon).", "PBEsol+U single point with band energies, 3 runs (11 atoms, 288 k-points, spin-polarised): from 7 s (bands at 42 k-points) to 10 s (bands at 37 k-points) on 16 vCPUs (AMD EPYC), summing to 25 s.", "PBEsol+U DFPT permittivity and Born charges with their ground state (11 atoms, 81 k-points, further k-points of its own for the field's response, spin-polarised): 22 s on 16 vCPUs (AMD EPYC).", "phono3py and FourPhonon, phonon Boltzmann transport with three-phonon scattering and randomly sampled four-phonon processes, after a fit of force constants to given forces (11 atoms, 847 three-phonon q-points): 4.9 min on 16 vCPUs (AMD EPYC).", "Together these used 15 vCPU-hours."]}}